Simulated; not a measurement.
{"formula": "TiW", "space_group": "Pbcm", "property": "electric field gradients and quadrupole couplings", "method": {"name": "r²SCAN", "program": "dft", "known_error": "In our tests on 74 crystals, 83 quadrupole couplings of various elements lay typically 10% from the measured ones, and within 25% four times in five, though small ones can be far off."}, "notes": ["The gradients are for atoms at rest. Vzz is the tensor's principal value of largest size. A coupling is the size of eQVzz/h, for the isotope's tabulated quadrupole moment Q (Stone, IAEA, INDC(NDS)-0833, 2021). A site's number counts its element's sites in the structure's order.", "Spin–orbit coupling is left out, which can move the gradients at and beside W. In our tests it moved some heavy elements' by next to nothing, and Bi's in Bi₂Se₃ by over half.", "We haven't compared a gradient at W1, W2 and W3 with measurement, so the known error doesn't cover it."], "caution": "Some of these results are doubtful; see the notes after them.", "values": {"sites": {"Ti1": {"Vzz_1e21_V_per_m2": -1.35, "asymmetry": 0.82, "Vzz_axis": "towards a neighbouring W", "isotope": "49Ti", "quadrupole_coupling_size_MHz": 8.04, "highest_NQR_line_MHz": 1.6}, "Ti2": {"Vzz_1e21_V_per_m2": -1.14, "asymmetry": 0.99, "isotope": "49Ti", "quadrupole_coupling_size_MHz": 6.79, "highest_NQR_line_MHz": 1.3}, "Ti3": {"Vzz_1e21_V_per_m2": 2.19, "asymmetry": 0.72, "Vzz_axis": "along c", "isotope": "49Ti", "quadrupole_coupling_size_MHz": 13.1, "highest_NQR_line_MHz": 2.65}, "W1": {"Vzz_1e21_V_per_m2": -7.65, "asymmetry": 0.61}, "W2": {"Vzz_1e21_V_per_m2": 13.8, "asymmetry": 0.67}, "W3": {"Vzz_1e21_V_per_m2": 13.9, "asymmetry": 0.66}}}, "structure": {"cell": {"a": 6.36, "b": 13.491, "c": 4.525}, "sites": [["Ti", "4d", 0.1105, 0.166, 0.25], ["Ti", "4d", 0.3586, 0.6663, 0.25], ["Ti", "4d", 0.378, 0.3345, 0.25], ["W", "4d", 0.1257, 0.8392, 0.25], ["W", "4d", 0.1237, 0.4954, 0.25], ["W", "4d", 0.3733, 0.9996, 0.25]], "relaxed_in": "r²SCAN", "starting_structure": "a calculated one from the Open Quantum Materials Database"}, "ground_state": {"method": "r²SCAN", "program": "dft", "energy_above_hull_meV_per_atom": 73, "magnetic_order": "none"}, "notes_on_the_results": {"notes": ["At Ti1, a coarser mesh of k-points changes the gradient by 5%.", "At Ti2, a coarser mesh of k-points changes the gradient by 7%.", "At W1, W2 and W3, a coarser mesh of k-points may change the gradient by up to a quarter, or by 0.04 × 10²¹ V/m² where it is small.", "Where the asymmetry is near 1, Vzz's sign and axis say little.", "The remaining notes are on the crystal's structure and ground state.", "Another structure of this formula, one from OQMD in space group Cmmm, lies 27 meV per atom below the crystal."]}, "run_times": {"this_property": ["r²SCAN single point with electric field gradients, 2 runs (24 atoms): 22 s (240 k-points) and 31 s (480 k-points) on 16 vCPUs (AMD EPYC)."]}}